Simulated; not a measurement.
{"formula": "Cs2AgHg2Br8", "space_group": "C2/m", "property": "Bader charges", "method": {"name": "r²SCAN+rVV10, with Bader's analysis of the density", "program": "our DFT code", "known_error": "In our tests on over 100 crystals, our DFT code's and VASP's mean charges of an element differed by 0.01 e in the median, and by about 0.3 e at most, in perchlorates, where our DFT code's match a calculation with all the electrons."}, "notes": ["Sites are numbered by element in the order of the structure's list, and are given only where an element's atoms differ by 0.05 e or more.", "A Bader charge is not an oxidation state: in a salt it's usually smaller, and in an alloy it also counts how the atoms share the space.", "Our own script averages the atoms' charges, and gives any maximum of the density on a bond between two like atoms of a non-metal or metalloid to those atoms.", "Electrons between the atoms, as in an electride, count as an atom's unless the density has a maximum there.", "The values leave out spin–orbit coupling.", "The remaining notes are on the crystal's structure and ground state.", "By the formula's charges, there are holes on its Ag, its Hg or its anions, which r²SCAN+rVV10 may spread too far. So the real crystal may have moments or a gap, as most other salts with such holes do in our calculations."], "values": {"mean_charges_e": {"Cs": 0.84, "Ag": 0.6, "Hg": 0.71, "Br": -0.46}, "charges_of_unlike_sites_e": {"Br1": -0.4, "Br2": -0.42, "Br3": -0.52}, "mean_basin_volumes_Å3": {"Cs": 35.7, "Ag": 20.2, "Hg": 24.9, "Br": 36.4}}, "structure": {"cell": {"a": 12.418, "b": 7.184, "c": 10.275, "beta": 109.13}, "sites": [["Cs", "4i", 0.4006, 0, 0.1789], ["Ag", "2a", 0, 0, 0], ["Hg", "4i", 0.1355, 0, 0.3885], ["Br", "4i", 0.0758, 0, 0.6988], ["Br", "4i", 0.3437, 0, 0.5071], ["Br", "8j", 0.1407, 0.251, 0.1406]], "relaxed_in": "r²SCAN+rVV10", "starting_structure": "a calculated one, made by putting other elements into a structure from the Materials Project or the Crystallography Open Database and relaxing it with the learned potential PET-OMat"}, "ground_state": {"method": "r²SCAN+rVV10", "program": "our DFT code", "energy_above_hull_meV_per_atom": 20, "magnetic_order": "none"}, "notes_on_the_results": {"notes": ["The remaining notes are on the crystal's structure and ground state.", "The ground state's Fermi level lies about 0.3 eV above a gap of about 0.7 eV, with 1 electron between them for every 13 atoms, and about 0.3 eV below a gap of about 1.3 eV, with 1 hole between them for every 13 atoms."]}, "run_times": {"this_property": ["Our DFT code, r²SCAN+rVV10 single point with Bader charges (13 atoms, 240 k-points, spin-polarised): 1.9 min on 16 vCPUs (Intel Xeon)."]}}